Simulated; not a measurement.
{"formula": "Sr2Au3Sn5", "space_group": "Ibam", "property": "orbital make-up of the electronic states", "method": {"name": "r²SCAN, with Löwdin's projections of the states", "program": "our DFT code", "known_error": "In our tests on 61 crystals, our DFT code and VASP agreed within 0.05 eV on a centre and 1 point on a share nine times in ten, but another choice of orbitals often changes a share by 10 to 60% of itself, and typically moves a centre by 0.1 eV, or by 0.3 for an early metal's d and 0.7 for a metal's p."}, "notes": ["Our DFT code projects the states on free atoms' orbitals, made orthogonal by Löwdin's method, and our own script averages over energy, so counts and shares are approximate.", "A shell's centre is the mean energy of the middle 80% of its filled states, over all its element's atoms, and its marks are the means around their 10% and 90% points. Its count includes its share of the bonds, so a formally empty shell has one too.", "Energies are from the Fermi level, and states are counted down to −12 eV, or −17 for Sn 5s and Sn 5p. A shell may have gaps between its marks, so its centre is a mean and needn't be a level. Weight in a distant band can pull a mark far out, and the centre too.", "Densities of states are of both spins, and are converged to about 5%, except beside narrow peaks and in dips. Those at the Fermi level are averaged over about 0.1 eV, so beside a steep edge they take in its tail.", "The rest of the states lies in shells that aren't named, such as most elements' outer s, or in no orbital, as between the atoms. Most metals' empty p shells aren't projected on, so their neighbours' counts and shares take in part of that weight.", "The empty d shell of Sr is projected on for the shares, and not for the counts.", "The d shell of Sr is wide enough to take in part of the neighbours' states, so its weight at the Fermi level can be too high.", "These states are calculated without spin–orbit coupling, which would split Au 5d and Sn 5p.", "The remaining notes are on the crystal's structure and ground state.", "r²SCAN puts grey tin, the reference for Sn, about 0.1 eV per atom too far below white tin, the metal (against the real difference in Mehl et al., arXiv:2010.07168). So a metal's formation energy can be about 0.1 eV too high for each Sn atom, as our fit to measured intermetallics also finds, with a wide scatter. That changes its energy above the hull only where elemental Sn is a competing phase."], "structure": {"cell": {"a": 11.642, "b": 13.372, "c": 6.754}, "sites": [["Sr", "8j", 0.2478, 0.1264, 0], ["Au", "4a", 0, 0, 0.25], ["Au", "8j", 0.1336, 0.3726, 0], ["Sn", "4b", 0.5, 0, 0.25], ["Sn", "8g", 0, 0.2522, 0.25], ["Sn", "8j", 0.1382, 0.8866, 0]], "relaxed_in": "r²SCAN", "starting_structure": "a calculated one from the Alexandria database"}, "values": {"filled_shells": {"Au 5d": {"electrons_per_atom": 9.7, "centre_eV": -5.09, "lower_mark_eV": -6.1, "upper_mark_eV": -3.7}, "Sn 5s": {"electrons_per_atom": 1.6, "centre_eV": -7.43, "lower_mark_eV": -10.2, "upper_mark_eV": -2.2}, "Sn 5p": {"electrons_per_atom": 3.0, "centre_eV": -3.21, "lower_mark_eV": -7.2, "upper_mark_eV": -0.7}}, "states_at_the_fermi_level_per_eV_per_atom": 0.37, "mean_states_per_eV_per_atom_in_ranges_from_the_fermi_level": {"−1.5 to 0 eV": 0.38, "−0.3 to 0 eV": 0.36, "0 to 0.3 eV": 0.28, "0 to 1.5 eV": 0.33}, "shares_at_the_fermi_level_percent": {"Sn 5p": 56, "Sr 4d": 15, "Sn 5s": 9, "Au 5d": 8, "the rest": 12}, "states_at_the_fermi_level_per_eV_per_atom_of_its_element": {"Sr 4d": 0.28, "Au 5d": 0.1, "Sn 5s": 0.068, "Sn 5p": 0.41}}, "ground_state": {"method": "r²SCAN", "program": "our DFT code", "energy_above_hull_meV_per_atom": 19, "magnetic_order": "none"}, "notes_on_the_results": {"notes": ["Within 1.5 eV of the Fermi level the density of states, per eV and atom and averaged over about 0.1 eV, is highest (0.53) at the upper end of that range. Within 1.5 eV of the Fermi level it is lowest (0.24) at +0.70 eV."]}, "run_times": {"this_property": ["Our DFT code, r²SCAN single point with density of states, 2 runs (20 atoms, 6×6×6 k-mesh, 11×11×11 k-mesh for the density of states): 5.3 to 7.6 min each on 16 vCPUs (Intel Xeon).", "Of these, the runs added for the analysis of the shells (methods run: r²SCAN) used 85 vCPU-minutes.", "Of these, the runs added for the analysis of the Fermi level (methods run: r²SCAN) used 2.0 vCPU-hours.", "A calculation may also rest on runs that weren't added for it."]}}